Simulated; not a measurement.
{"formula": "CaCl2·2H2O", "space_group": "Pbcn", "property": "relaxed structure and formation energy", "method": {"name": "r²SCAN+rVV10", "program": "dft", "known_error": "On layered crystals in our tests, it missed measured formation enthalpies by 0.08 eV per atom and volumes by 1.9% on average. Its competing phases and elements may have used any of our builds. Put on one zero, their energies agreed within 0.13 meV per atom in nine of ten, but about one magnetic run in fifty ended in another state."}, "notes": ["The hull is built from a list of measured and predicted phases of these elements, in the same method. Most of those were relaxed by a learned potential and then loosely by DFT, which in a few left the potential's cell as it was.", "The formation energy leaves out zero-point energy, which matters with so much hydrogen.", "A label such as H1 counts that element's sites, in the structure's order.", "The formation energy is relative to fcc Ca, O₂ molecules, H₂ molecules and Cl₂ molecules.", "A real form can lie above another if it is made at high pressure or temperature. DFT can also misrank two forms, as r²SCAN puts rutile above anatase, and hcp Co above bcc.", "The gap in r²SCAN+rVV10 is typically 20 to 30% too narrow, by our tests."], "values": {"formation_energy_eV_per_atom": -1.665, "energy_above_hull_meV_per_atom": 18, "cohesive_energy_eV_per_atom": 3.87, "band_gap_eV": 5.99, "gap_is_direct": false, "least_direct_gap_eV": 6.01, "density_g_per_cm3": 1.93, "volume_Å3_per_atom": 14.08, "magnetic_order": "none", "dimensions_of_bonding": 2, "is_polar": false, "nearest_neighbours_Å": {"O–H": 0.97, "H–Cl": 2.21, "Ca–O": 2.3}, "neighbours": {"Ca": "2 O at 2.30 Å (173° apart) and 4 Cl (2 at 2.74 and 2 at 2.76 Å) [CaO₂Cl₄ octahedron, angles 84 to 105°]", "O": "2 H at 0.97 Å (107° apart) and 1 Ca at 2.30 Å", "H1": "1 O at 0.97 Å, facing 1 Cl at 2.21 Å (O–H···Cl 170°)", "H2": "1 O at 0.97 Å, facing 1 Cl at 2.22 Å (O–H···Cl 170°)", "Cl": "2 H at 2.21 and 2.22 Å (bonded to other atoms) and 2 Ca at 2.74 and 2.76 Å (Ca–Cl–Ca 117°)"}, "lowest_mixture_of_other_formulas": [{"formula": "CaCl2·4H2O", "space_group": "P-1", "share_of_atoms": 0.556, "formation_energy_eV_per_atom": -1.446, "structure_is_from": "the Materials Project"}, {"formula": "CaCl2·H2O", "space_group": "Pnma", "share_of_atoms": 0.444, "formation_energy_eV_per_atom": -1.964, "structure_is_by_analogy": true}], "energy_above_that_mixture_meV_per_atom": 11}, "measured": ["Measured at an unlisted temperature: a = 5.893 Å, b = 7.469 Å and c = 12.070 Å (Leclaire and Borel, Acta Crystallographica B, 1977; COD 1001835). The relaxed volume is 4.6% smaller. In the measured cell, the relaxed fractional coordinates put every atom within 0.22 Å of its measured place.", "The measured enthalpy of formation is −1.616 eV per atom, taken here to be of the form with space group Pbcn (quoted on the web site chemlab.truman.edu).", "A measured enthalpy of formation is usually for about 298 K, and from the elements in their standard states. It includes zero-point motion and the heat that the compound and its elements take up from 0 K, which a calculated formation energy leaves out.", "Measured: density 1.85 g/cm³ (298 K).", "Measured: density 1.8 g/cm³ (298 K).", "Measured: formation enthalpy -1403 kJ/mol for CaH4Cl2O2.", "Measured: formation enthalpy -1402.9 kJ/mol for CaCl2(H2O)2 (single crystal, 298 K).", "Measured: volume 14.76 Å³/atom (diffraction)."], "structure": {"cell": {"a": 5.85, "b": 7.326, "c": 11.83}, "sites": [["Ca", "4c", 0, 0.2389, 0.25], ["O", "8d", 0.2258, 0.2809, 0.611], ["H", "8d", 0.0795, 0.2172, 0.6123], ["H", "8d", 0.2695, 0.1508, 0.0405], ["Cl", "8d", 0.218, 0.0337, 0.8693]], "relaxed_in": "r²SCAN+rVV10", "before_relaxation": {"source": "a measured one from the Crystallography Open Database", "space_group": "Pbcn", "cell": {"a": 5.893, "b": 7.469, "c": 12.07}, "sites": [["Ca", "4c", 0, 0.2157, 0.25], ["O", "8d", 0.2355, 0.2893, 0.6082], ["H", "8d", 0.101, 0.2091, 0.5988], ["H", "8d", 0.2498, 0.1461, 0.036], ["Cl", "8d", 0.2275, 0.0491, 0.862]]}}, "notes_on_the_results": {"notes": ["DFT reaches this structure both by itself and after a learned potential has taken the relaxation's first steps. No distortion of lower symmetry was looked for, except any that an order of spins or orbitals brings, so the crystal may be unstable against one.", "Through its 2 O and 4 Cl, Ca shares corners with 4 Ca (Ca–Cl–Ca 117°).", "The strongest bonds, judged by their lengths, form layers, and the shortest contact between those is H–Cl at 2.22 Å. Between atoms other than H it is O–Cl at 3.18 Å.", "The crystal lies 18 meV per atom above another structure of this formula, one built by analogy with a form of SrO₂H₄Cl₂, in space group C2/c. That structure has a formation energy of −1.683 eV per atom and 12.0 Å³ per atom, and is listed with 18 atoms in its primitive cell. On its own mesh of k-points, that structure's gap is 5.8 eV in r²SCAN+rVV10.", "The relaxed crystal is itself among the listed phases, one from the Materials Project, and the Materials Project or the COD lists a sample in its space group.", "No moments survive from a start with parallel spins.", "The band gap is indirect, from a point near k = (0.3, 0, 0) to Γ. The least direct gap lies at Γ. Here k is in the reciprocal axes of the conventional cell."]}, "run_times": {"relaxation_and_ground_state": ["The learned potential PET-MAD, first guess at the structure, which DFT may not use (36 atoms): 19 s on 4 vCPUs (AMD EPYC).", "r²SCAN+rVV10 single point, 2 runs (36 atoms, 16 k-points, spin-polarised): 7 to 10 s each on 16 vCPUs (AMD EPYC).", "r²SCAN+rVV10 relaxation, 4 runs (36 atoms): from 10 s (12 k-points, 5 steps) to 23 s (16 k-points, 10 steps) on 16 vCPUs (AMD EPYC), summing to 54 s.", "r²SCAN+rVV10 single point with band energies, 2 runs (36 atoms, 16 k-points): 9 s (bands at 12 k-points) and 14 s (bands at 59 k-points) on 16 vCPUs (AMD EPYC).", "Together these used 26 vCPU-minutes."]}}